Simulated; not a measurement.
{"formula": "PbCO3", "space_group": "Pnma", "property": "Bader charges", "method": {"name": "r²SCAN, with Bader's analysis of the density", "program": "our DFT code", "known_error": "In our tests on over 100 crystals, our DFT code's and VASP's mean charges of an element differed by 0.01 e in the median, and by about 0.3 e at most, in perchlorates, where our DFT code's match a calculation with all the electrons."}, "notes": ["A Bader charge is not an oxidation state: in a salt it's usually smaller, and in an alloy it also counts how the atoms share the space.", "Our own script averages the atoms' charges, and gives any maximum of the density on a bond between two like atoms of a non-metal or metalloid to those atoms.", "The values leave out spin–orbit coupling.", "The remaining notes are on the crystal's structure and ground state.", "The gap in r²SCAN is typically 20 to 30% too narrow, by our tests.", "With spin–orbit coupling a gap in r²SCAN is usually too narrow, so it needn't be nearer the real one than the gap without."], "structure": {"cell": {"a": 6.094, "b": 5.189, "c": 8.529}, "sites": [["Pb", "4c", 0.2459, 0.25, 0.0831], ["C", "4c", 0.0886, 0.25, 0.7397], ["O", "4c", 0.097, 0.25, 0.5888], ["O", "8d", 0.0906, 0.0351, 0.8155]], "relaxed_in": "r²SCAN", "starting_structure": "a calculated one from the Materials Project"}, "values": {"mean_charges_e": {"Pb": 1.55, "C": 2.32, "O": -1.29}, "mean_basin_volumes_Å3": {"Pb": 20.9, "C": 3.0, "O": 14.5}}, "ground_state": {"method": "r²SCAN", "program": "our DFT code", "energy_above_hull_meV_per_atom": 0, "magnetic_order": "none"}, "notes_on_the_results": {"notes": ["The remaining notes are on the crystal's structure and ground state.", "The crystal's relaxation began in space group P2_1/c with 20 atoms in the primitive cell, and ended within 0.03 Å of the higher symmetry of space group Pnma."]}, "run_times": {"this_property": ["Our DFT code, r²SCAN single point with Bader charges (20 atoms, 144 k-points): 25 s on 4 vCPUs (AMD EPYC)."]}}